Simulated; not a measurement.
{"formula": "EuNiF5", "space_group": "C2/c", "property": "Bader charges", "method": {"name": "r²SCAN+U (U = 2.4 eV on Ni), with Bader's analysis of the density", "program": "our DFT code", "known_error": "In our tests on over 100 crystals, our DFT code's and VASP's mean charges of an element differed by 0.01 e in the median, and by about 0.3 e at most, in perchlorates, where our DFT code's match a calculation with all the electrons."}, "notes": ["A Bader charge is not an oxidation state: in a salt it's usually smaller, and in an alloy it also counts how the atoms share the space.", "Our own script averages the atoms' charges, and gives any maximum of the density on a bond between two like atoms of a non-metal or metalloid to those atoms.", "The remaining notes are on the crystal's structure and ground state.", "r²SCAN puts Eu's filled 4f levels too high, which narrows the gap of a compound of divalent Eu or closes it, and its volume can be 5% too small. It also binds trivalent Eu too weakly, by about 0.6 eV for each Eu atom beyond its usual error, in our test against measurement.", "Beside the open 4f shell of trivalent Ce, Eu or Yb, the gap in r²SCAN+U usually opens at the 4f levels, and was 4 to 8 times too narrow in our tests on five oxides.", "r²SCAN+U can choose the wrong magnetic order, or give one to a crystal that really has none."], "caution": "The crystal's structure or ground state is in some doubt; see the notes after the results.", "values": {"mean_charges_e": {"Eu": 2.3, "Ni": 1.53, "F": -0.77}, "mean_basin_volumes_Å3": {"Eu": 15.1, "Ni": 8.8, "F": 15.7}}, "structure": {"cell": {"a": 9.057, "b": 6.558, "c": 7.679, "beta": 114.91}, "sites": [["Eu", "4e", 0, 0.445, 0.25], ["Ni", "4a", 0, 0, 0], ["F", "4e", 0, 0.0884, 0.25], ["F", "8f", 0.0158, 0.3049, 0.9703], ["F", "8f", 0.2366, 0.0325, 0.6228]], "relaxed_in": "r²SCAN+U (U = 2.4 eV on Ni)", "starting_structure": "a guess, made by putting other elements into another crystal's structure, and relaxing or resizing it with learned potentials"}, "ground_state": {"method": "r²SCAN+U", "program": "our DFT code", "energy_above_hull_meV_per_atom": 68, "magnetic_order": "antiferromagnetic"}, "notes_on_the_results": {"notes": ["The remaining notes are on the crystal's structure and ground state.", "Its Eu has a moment of about 6 μB, which marks it as trivalent, or nearly so. The real trivalent ion has no moment in its ground state, since its orbital moment, which is left out here, cancels its spin. r²SCAN+U also puts its one empty majority-spin 4f level at or just above the Fermi level, which closes any real gap or makes it far too narrow.", "In its magnetic order, a distortion strains the crystal by up to 0.6% and shifts atoms by up to 0.08 Å, which is averaged out in the structure that is given."]}, "run_times": {"this_property": ["Our DFT code, r²SCAN+U single point with Bader charges (28 atoms, 120 k-points, spin-polarised): 10 min on 16 vCPUs (Intel Xeon)."]}}